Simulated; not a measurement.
{"property": "adsorption energy", "adsorbate": "Ru(EtCp)2", "adsorbate_name": "bis(ethylcyclopentadienyl)ruthenium", "adsorbate_formula": "C14H18Ru", "surface": "bare Mo(110)", "series": ["Adsorption of compounds of Ru on bare Mo(110), changing the ligands", "Adsorption of Ru(EtCp)2 on the close-packed faces of bare metals, changing the metal", "Adsorption of Ru(EtCp)2 on the metals, nitrides and oxides that meet in selective deposition, changing the surface"], "definition": "The energy of the slab with one adsorbate, less those of the relaxed clean slab and the free adsorbate, so that a negative one means binding. It has no zero-point, thermal or spin–orbit term.", "method": "Plane-wave PAW DFT, with a dipole correction and Gaussian smearing of 0.2 eV, extrapolated to none. r²SCAN+rVV10 relaxed the slabs at a cutoff of 570 eV with a Γ-centred 3×3 mesh. rev-vdW-DF2 and vdW-DF2 each relaxed the lowest structure and its references again, with no search of its own (so a looser form may be lower in it) and with the slab scaled to its own lattice, at 510 eV (570 for vdW-DF2). The free adsorbate is in a box, at Γ with 0.01 eV of smearing, relaxed from a conformer that the learned potential OrbMol chose. The DFT code's cutoffs are the middle of a smooth edge, and its single points have its search for lower electronic states. The slab's runs have no spin, and that with the adsorbate was tested for a magnetic state.", "slab": "The slab was cut from the bulk crystal, with 4 atomic layers. The lowest 2 are held at the bulk's places. Its cell has 64 Mo, and one adsorbate on one side, which is 0.89 per nm².", "search": "The learned potential PET-MAD with D3 and another learned potential proposed poses from 240 starts and 60 further moves. DFT took a few steps in 14 trials, and went on to relax 2. The search was for the whole molecule, and didn't look for its reactions, whose products may lie much lower. A further search with PET-MAD, from 80 more starts, let the molecule's ligands slip on its metal, and DFT's trials include its best whole poses. Starts were put in contact, so a barrier may lie between the gas and a structure here.", "known_errors": "Against 16 measured energies of NH₃ and small organic molecules on Cu, Ag, Au and Pt, r²SCAN+rVV10 failed our check. It missed them by 0.22 eV on average (31% of their mean), always binding too strongly, and changes between like cases by 0.22 eV (42%). The other methods' errors in the energies were 11% in rev-vdW-DF2, 34% in vdW-DF2 and 55% in RPBE (4 cases). None of those adsorbates had Ru. Against the RPA on its own structures, on Cu, Ru, Mo and TiN, r²SCAN+rVV10 bound molecules more strongly by 0.42 eV on average (44%, in 38 cases), and atoms and radicals by 0.45 eV (12%, in 17). rev-vdW-DF2 did so by 21% and 13%. In 70 random cases, two searches that were at least as thorough as this one differed by over 0.05 eV in five (by up to 1.2 eV, or about 50%), and in a sixth only one of them found a minimum with the molecule whole. So a lower structure is missed in a few per cent or more. In 25 cases, 1.3 to 2 times the area moved the energy by 0.02 eV on average (1%), and 0.19 at most. On ten metallic faces two more held layers moved CO's and O's energies by 0.06 eV on average (2%), and by 0.13 at most.", "notes": ["A ligand has slipped or loosened, so that 6 of the molecule's 10 Ru–C bonds are still near a normal length."], "doubts": ["Some of these results are doubtful; see the notes after them."], "adsorption_energy_eV": {"r²SCAN+rVV10": -3.94, "rev-vdW-DF2": -3.58, "vdW-DF2": -2.11}, "agreement": "The 3 functionals agree on the sign. They span 1.83 eV, or 46% of r²SCAN+rVV10's value.", "in_r²SCAN+rVV10": {"geometry": {"about": "A bond here is a distance within 0.4 Å of the sum of two covalent radii, or 0.3 Å with H.", "binding": "Its Ru is bonded to 4 Mo of the surface; 4 of its C are each bonded to 1 Mo of the surface; 1 of its C is bonded to 3 Mo of the surface. Within the adsorbate 4 Ru–C bonds opened.", "bonds_to_the_surface": {"adsorbate Ru (which had bonds to 10 C) to surface Mo": {"ang": [2.53, 2.54, 2.9, 3.08], "bond_index_ICOBI": [0.63, 0.63, 0.36, 0.28]}, "adsorbate C (which had bonds to 2 C, 1 H and 1 Ru) to surface Mo": {"ang": [2.17, 2.23, 2.29, 2.38, 2.4, 2.52], "bond_index_ICOBI": [0.47, 0.35, 0.45, 0.28, 0.26, 0.18]}, "adsorbate C (which had bonds to 3 C and 1 Ru) to surface Mo": {"ang": [2.66], "bond_index_ICOBI": [0.16]}}, "height_of_its_lowest_C_over_the_outermost_Mo_ang": 1.83, "its_most_changed_bonds_free_and_adsorbed_ang": {"Ru–C": [[2.178, 4.593], [2.188, 4.532], [2.18, 3.416], [2.177, 3.306]], "C–C": [[1.427, 1.549], [1.428, 1.507], [1.428, 1.477], [1.433, 1.419]], "C–H": [[1.079, 1.112], [1.092, 1.108], [1.079, 1.093], [1.094, 1.102]]}, "largest_move_in_the_slab_but_for_H_ang": {"Mo": 0.15}, "shortest_distance_to_its_periodic_images_ang": 2.66}, "parts_of_the_energy_eV": {"straining_the_slab": 0.36, "straining_the_adsorbate": 6.96, "between_its_periodic_images_without_the_slab": -0.08, "joining_the_two_in_those_shapes": -11.18}, "rVV10's_term_within_the_whole_eV": -1.35, "bader_charges_e": {"net_on_the_adsorbate's_atoms": -1.52, "at_its_closest_bonds_before_and_after": {"adsorbate Ru (which had bonds to 10 C)": [0.66, -0.01], "adsorbate C (which had bonds to 2 C, 1 H and 1 Ru)": [-0.12, -0.23], "adsorbate C (which had bonds to 3 C and 1 Ru)": [-0.1, -0.15], "surface Mo": [-0.07, 0.41]}}, "dipole_of_the_free_adsorbate_debye": 0.55, "work_function_clean_and_covered_eV": [4.74, 3.31], "d_band_centre_of_the_clean_site_from_the_fermi_level_eV": {"Mo": -0.22}, "other_relaxed_structures": [{"binding": "Its Ru is bonded to 4 Mo of the surface; 4 of its C are each bonded to 2 Mo of the surface. Within the adsorbate 4 Ru–C bonds opened.", "closest_bonds": ["adsorbate Ru (which had bonds to 10 C) to surface Mo, 2.65 Å", "adsorbate Ru (which had bonds to 10 C) to surface Mo, 2.65 Å"], "energy_from_the_same_zero_eV": -3.07}], "structure": {"about": "In Å, from the slab's nearest atom, with z along the outward normal.", "cell_ang": [[10.891, 0.0, 0.0], [-3.63, 10.268, 0.0], [0.0, 0.0, 31.0]], "adsorbate": ["Ru 2.65 4.00 1.96", "C 3.29 3.91 4.14", "C 4.27 4.69 3.47", "C 5.74 4.47 3.45", "C 6.18 3.03 3.62", "C 3.59 5.83 2.92", "C 2.20 5.76 3.29", "C 2.02 4.58 4.04", "H 3.47 2.98 4.65", "H 6.15 4.88 2.50", "H 6.19 5.09 4.24", "H 5.89 2.63 4.59", "H 7.27 2.95 3.53", "H 5.74 2.40 2.84", "H 4.07 6.66 2.42", "H 1.45 6.49 3.04", "H 1.09 4.24 4.46", "C 0.04 0.22 2.16", "C 1.36 -0.34 2.30", "C 1.67 -1.56 3.12", "C 0.69 -2.70 3.05", "C 2.34 0.71 2.15", "C 1.62 2.03 2.19", "C 0.19 1.63 1.75", "H -0.83 -0.15 2.69", "H 2.68 -1.91 2.88", "H 1.72 -1.20 4.16", "H 0.75 -3.26 2.09", "H -0.35 -2.38 3.17", "H 0.90 -3.45 3.81", "H 3.30 0.62 2.67", "H 1.51 2.38 3.22", "H -0.61 2.32 2.09"], "nearest_atoms_of_the_slab": ["Mo 0.00 0.00 0.00", "Mo -0.99 2.57 -0.09", "Mo 1.78 2.59 0.04", "Mo 2.71 -0.04 0.02", "Mo 0.88 -2.62 -0.12", "Mo 3.63 5.18 -0.07", "Mo 6.33 5.13 -0.14", "Mo 0.87 5.12 -0.04", "Mo 4.50 2.59 -0.07", "Mo 2.69 7.71 -0.14", "Mo 5.41 7.73 -0.17", "Mo 1.83 -5.16 -0.12", "Mo 3.63 -2.58 -0.13", "Mo 7.23 2.57 -0.12", "Mo -2.78 0.00 -0.12", "Mo 5.41 0.04 -0.12"]}}, "as_the_other_functionals_relaxed_it": {"rev-vdW-DF2": {"lattice_longer_by_percent": 0.1, "binding": "Its Ru is bonded to 4 Mo of the surface; 3 of its C are each bonded to 1 Mo of the surface; 1 of its C is bonded to 3 Mo of the surface. Within the adsorbate 4 Ru–C bonds opened.", "bond_from_its_Ru_to_Mo_ang": 2.54}, "vdW-DF2": {"lattice_longer_by_percent": 2.7, "binding": "Its Ru is bonded to 4 Mo of the surface; 3 of its C are each bonded to 1 Mo of the surface; 1 of its C is bonded to 2 Mo of the surface. Within the adsorbate 4 Ru–C bonds opened.", "bond_from_its_Ru_to_Mo_ang": 2.58}}, "orbital_levels_from_the_vacuum_eV": {"about": "An empty level within 1.2 eV of the vacuum is left out.", "r²SCAN+rVV10": {"free_adsorbate": {"highest_filled": -4.68}}}, "notes_on_the_results": {"doubts": ["It counts as whole, but has 4 Ru–C bonds stretched by over 18%, and so has gone part of the way to a reaction."]}, "runs_below": "They are those on the slab with its adsorbate, and any that ran out of memory. The references' had like inputs, and are left out with their warnings. The first steps were stopped after six on purpose, which the DFT code can call a failure.", "run_times": ["run in the DFT code that needed more memory, 2 runs: 72 to 352 s each on 8 vCPUs (AMD EPYC, Intel Xeon).", "relaxations with a learned potential, and not DFT, 2 runs (97 atoms): 1 to 53 s each on one shared H100.", "anneals by molecular dynamics, and relaxations with a learned potential, and not DFT (97 atoms): 47 s on one shared H100.", "search for poses with the learned potential PET-MAD-S 1.6.0 and D3, 2 runs (97 atoms): 1,095 to 1,571 s each on 16 vCPUs (AMD EPYC).", "r²SCAN+rVV10 first steps from several poses in the DFT code, 4 runs (97 atoms): 836 to 5,659 s each on 8 vCPUs (AMD EPYC, Intel Xeon).", "r²SCAN+rVV10 relaxation, 2 runs (97 atoms): 1,062 to 2,239 s each on 8 vCPUs (AMD EPYC, Intel Xeon).", "r²SCAN+rVV10 single point (97 atoms): 1,090 s on 32 vCPUs (Intel Xeon).", "r²SCAN+rVV10 single point (97 atoms): 554 s on 16 vCPUs (Intel Xeon).", "rev-vdW-DF2 relaxation (97 atoms): 1,768 s on 8 vCPUs (Intel Xeon).", "rev-vdW-DF2 single point (97 atoms): 102 s on 16 vCPUs (Intel Xeon).", "vdW-DF2 relaxation (97 atoms): 1,741 s on 16 vCPUs (AMD EPYC).", "vdW-DF2 single point (97 atoms): 101 s on 16 vCPUs (AMD EPYC)."]}